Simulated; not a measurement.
{"formula": "GdCu4In", "space_group": "F-43m", "property": "orbital make-up of the electronic states", "method": {"name": "r²SCAN, with Löwdin's projections of the states", "program": "our DFT code", "known_error": "In our tests on 61 crystals, our DFT code and VASP agreed within 0.05 eV on a centre and 1 point on a share nine times in ten, but another choice of orbitals often changes a share by 10 to 60% of itself, and typically moves a centre by 0.1 eV, or by 0.3 for an early metal's d and 0.7 for a metal's p."}, "notes": ["Our DFT code projects the states on free atoms' orbitals, made orthogonal by Löwdin's method, and our own script averages over energy, so counts and shares are approximate.", "A shell's centre is the mean energy of the middle 80% of its filled states, over all its element's atoms, and its marks are the means around their 10% and 90% points. Its count includes its share of the bonds, so a formally empty shell has one too.", "r²SCAN puts Gd's filled 4f states about 3 eV too high, and its empty ones too low.", "Energies are from the Fermi level, and states are counted down to −12 eV, or −17 for Gd 5d, In 5s and In 5p. A shell may have gaps between its marks, so its centre is a mean and needn't be a level. Weight in a distant band can pull a mark far out, and the centre too.", "Densities of states are of both spins, and are converged to about 5%, except beside narrow peaks and in dips. Those at the Fermi level are averaged over about 0.1 eV, so beside a steep edge they take in its tail.", "The rest of the states lies in shells that aren't named, such as most elements' outer s, or in no orbital, as between the atoms. Most metals' empty p shells aren't projected on, so their neighbours' counts and shares take in part of that weight.", "The d shell of Gd is wide enough to take in part of the neighbours' states, so its weight in the filled states and at the Fermi level can be too high.", "These states are calculated without spin–orbit coupling, which would split Gd 4f and In 5p.", "The remaining notes are on the crystal's structure and ground state.", "r²SCAN can choose the wrong magnetic order in a metal."], "structure": {"cell": {"a": 7.206}, "sites": [["Gd", "4a", 0, 0, 0], ["Cu", "16e", 0.6244, 0.6244, 0.6244], ["In", "4c", 0.25, 0.25, 0.25]], "relaxed_in": "r²SCAN", "starting_structure": "a calculated one from the Materials Project"}, "values": {"filled_shells": {"Gd 5d": {"electrons_per_atom": 2.5, "centre_eV": -3.14, "lower_mark_eV": -6.2, "upper_mark_eV": -0.6}, "Gd 4f": {"electrons_per_atom": 7.1, "centre_eV": -5.3, "lower_mark_eV": -5.3, "upper_mark_eV": -5.2}, "Cu 3d": {"electrons_per_atom": 9.7, "centre_eV": -3.19, "lower_mark_eV": -4.2, "upper_mark_eV": -2.2}, "In 5s": {"electrons_per_atom": 1.2, "centre_eV": -6.19, "lower_mark_eV": -8.2, "upper_mark_eV": -2.1}, "In 5p": {"electrons_per_atom": 2.8, "centre_eV": -2.75, "lower_mark_eV": -5.9, "upper_mark_eV": -0.4}}, "states_at_the_fermi_level_per_eV_per_atom": 0.025, "mean_states_per_eV_per_atom_in_ranges_from_the_fermi_level": {"−1.5 to 0 eV": 0.44, "−0.3 to 0 eV": 0.16, "0 to 0.3 eV": 0.017, "0 to 1.5 eV": 0.36}, "shares_at_the_fermi_level_percent": {"In 5p": 38, "Gd 5d": 28, "Cu 3d": 19, "Gd 4f": 2, "the rest": 14}, "states_at_the_fermi_level_per_eV_per_atom_of_its_element": {"Gd 5d": 0.041, "Gd 4f": 0.002, "Cu 3d": 0.007, "In 5s": 0.0, "In 5p": 0.056}}, "ground_state": {"method": "r²SCAN", "program": "our DFT code", "energy_above_hull_meV_per_atom": 0, "magnetic_order": "antiferromagnetic"}, "notes_on_the_results": {"notes": ["Within 1.5 eV of the Fermi level the density of states, per eV and atom and averaged over about 0.1 eV, is highest (0.75) at +1.25 eV. Within 1.5 eV of the Fermi level it is lowest (0.011) at +0.10 eV."]}, "run_times": {"this_property": ["Our DFT code, r²SCAN single point with density of states (24 atoms, 6×6×6 k-mesh, 10×10×10 k-mesh for the density of states, spin-polarised): 4.8 min on 16 vCPUs (AMD EPYC)."]}}